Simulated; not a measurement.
{"formula": "C14H14ClNO5", "space_group": "P2_1", "property": "Bader charges", "method": {"name": "r²SCAN+rVV10, with Bader's analysis of the density", "program": "our DFT code", "known_error": "In our tests on over 100 crystals, our DFT code's and VASP's mean charges of an element differed by 0.01 e in the median, and by about 0.3 e at most, in perchlorates, where our DFT code's match a calculation with all the electrons."}, "notes": ["Sites are numbered by element in the order of the structure's list, and are given only where an element's atoms differ by 0.05 e or more.", "A Bader charge is not an oxidation state: in a salt it's usually smaller, and in an alloy it also counts how the atoms share the space.", "Our own script averages the atoms' charges, and gives any maximum of the density on a bond between two like atoms of a non-metal or metalloid to those atoms.", "The remaining notes are on the crystal's structure and ground state.", "In a crystal of molecules, the gap in r²SCAN+rVV10 was typically 35 to 45% narrower than by G₀W₀ in our tests."], "values": {"mean_charges_e": {"C": 0.22, "H": 0.1, "O": -0.91, "N": 0.42, "Cl": -0.26}, "charges_of_unlike_sites_e": {"C1": 0.42, "C2": 1.59, "C3": 0.05, "C4": 0.02, "C5": 0.01, "C6": 0.03, "C7": 0.03, "C8": 0.01, "C9": 0.04, "C10": 0.02, "C11": 0.22, "C12": 0.01, "C13": 0.57, "C14": -0.02, "H1": 0.11, "H2": 0.11, "H3": 0.13, "H4": 0.06, "H5": 0.1, "H6": 0.02, "H7": 0.09, "H8": 0.07, "H9": 0.05, "H10": 0.01, "H11": 0.02, "H12": 0.02, "H13": 0.6, "H14": 0.02, "O1": -1.23, "O2": -1.18, "O3": -0.48, "O4": -0.51, "O5": -1.16}, "mean_basin_volumes_Å3": {"C": 8.3, "H": 6.0, "O": 15.5, "N": 6.6, "Cl": 30.4}}, "structure": {"cell": {"a": 9.899, "b": 6.946, "c": 10.802, "beta": 115.74}, "sites": [["C", "2a", 0.0275, 0, 0.2162], ["C", "2a", 0.0204, 0.5779, 0.5908], ["C", "2a", 0.0456, 0.4901, 0.0588], ["C", "2a", 0.104, 0.976, 0.0353], ["C", "2a", 0.1231, 0.5067, 0.8769], ["C", "2a", 0.1407, 0.9827, 0.1745], ["C", "2a", 0.159, 0.5046, 0.0167], ["C", "2a", 0.1717, 0.6516, 0.6919], ["C", "2a", 0.2376, 0.5241, 0.821], ["C", "2a", 0.2797, 0.6731, 0.6266], ["C", "2a", 0.2785, 0.3286, 0.7799], ["C", "2a", 0.3262, 0.4782, 0.594], ["C", "2a", 0.3959, 0.3446, 0.7191], ["C", "2a", 0.4288, 0.1506, 0.6736], ["H", "2a", 0.1489, 0.7937, 0.7231], ["H", "2a", 0.1912, 0.9592, 0.0014], ["H", "2a", 0.1798, 0.2544, 0.7043], ["H", "2a", 0.2282, 0.76, 0.5336], ["H", "2a", 0.2569, 0.974, 0.2495], ["H", "2a", 0.229, 0.4052, 0.5152], ["H", "2a", 0.2748, 0.517, 0.0915], ["H", "2a", 0.3384, 0.5935, 0.8975], ["H", "2a", 0.3263, 0.0841, 0.5985], ["H", "2a", 0.3779, 0.752, 0.6989], ["H", "2a", 0.4088, 0.4951, 0.5527], ["H", "2a", 0.4819, 0.0532, 0.7606], ["H", "2a", 0.4744, 0.035, 0.1415], ["H", "2a", 0.5063, 0.1731, 0.6275], ["O", "2a", 0.0266, 0.081, 0.5327], ["O", "2a", 0.0719, 0.0064, 0.3569], ["O", "2a", 0.3156, 0.0218, 0.8743], ["O", "2a", 0.4144, 0.2591, 0.0144], ["O", "2a", 0.465, 0.9131, 0.1811], ["N", "2a", 0.3392, 0.1934, 0.8988], ["Cl", "2a", 0.0909, 0.495, 0.2335]], "relaxed_in": "r²SCAN+rVV10", "starting_structure": "a measured one from the Crystallography Open Database"}, "ground_state": {"method": "r²SCAN+rVV10", "program": "our DFT code", "energy_above_hull_meV_per_atom": 318, "magnetic_order": "none"}, "notes_on_the_results": {"notes": ["The basins leave out 6% of the cell, where the density is under 0.001 electrons per bohr³."]}, "run_times": {"this_property": ["Our DFT code, r²SCAN+rVV10 single point with Bader charges (70 atoms, 60 k-points): 46 s on 16 vCPUs (AMD EPYC)."]}}